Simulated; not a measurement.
{"formula": "NiRh6Zn", "space_group": "C2/m", "property": "orbital make-up of the electronic states", "method": {"name": "r²SCAN, with Löwdin's projections of the states", "program": "our DFT code", "known_error": "In our tests on 61 crystals, our DFT code and VASP agreed within 0.05 eV on a centre and 1 point on a share nine times in ten, but another choice of orbitals often changes a share by 10 to 60% of itself, and typically moves a centre by 0.1 eV, or by 0.3 for an early metal's d and 0.7 for a metal's p."}, "notes": ["Our DFT code projects the states on free atoms' orbitals, made orthogonal by Löwdin's method, and our own script averages over energy, so counts and shares are approximate.", "A shell's centre is the mean energy of the middle 80% of its filled states, over all its element's atoms, and its marks are the means around their 10% and 90% points. Its count includes its share of the bonds, so a formally empty shell has one too.", "In our tests against measurement (in arXiv:1505.05245 and arXiv:2007.11150), r²SCAN put the d states of Zn and Cd 1.6 to 3.2 eV too high.", "Energies are from the Fermi level, and states are counted down to −12 eV, or −17 for Zn 3d. A shell may have gaps between its marks, so its centre is a mean and needn't be a level. Weight in a distant band can pull a mark far out, and the centre too.", "Densities of states are of both spins, and are converged to about 5%, except beside narrow peaks and in dips. Those at the Fermi level are averaged over about 0.1 eV, so beside a steep edge they take in its tail.", "The rest of the states lies in shells that aren't named, such as most elements' outer s, or in no orbital, as between the atoms. Most metals' empty p shells aren't projected on, so their neighbours' counts and shares take in part of that weight.", "The remaining notes are on the crystal's structure and ground state.", "r²SCAN can give a metal moments that are too large, or that the real one lacks, and can choose the wrong order."], "structure": {"cell": {"a": 8.415, "b": 3.763, "c": 7.534, "beta": 116.61}, "sites": [["Ni", "2a", 0, 0, 0], ["Rh", "4i", 0.25, 0, 0.3737], ["Rh", "4i", 0.2492, 0, 0.8755], ["Rh", "4i", 0.4991, 0, 0.7561], ["Zn", "2c", 0, 0, 0.5]], "relaxed_in": "r²SCAN", "starting_structure": "a calculated one from the Alexandria database"}, "values": {"filled_shells": {"Ni 3d": {"electrons_per_atom": 8.7, "centre_eV": -2.17, "lower_mark_eV": -4.3, "upper_mark_eV": -0.6}, "Rh 4d": {"electrons_per_atom": 8.3, "centre_eV": -2.92, "lower_mark_eV": -5.2, "upper_mark_eV": -0.7}, "Zn 3d": {"electrons_per_atom": 10.0, "centre_eV": -7.18, "lower_mark_eV": -7.3, "upper_mark_eV": -6.1}}, "states_at_the_fermi_level_per_eV_per_atom": 0.86, "mean_states_per_eV_per_atom_in_ranges_from_the_fermi_level": {"−1.5 to 0 eV": 1.39, "−0.3 to 0 eV": 0.95, "0 to 0.3 eV": 0.93, "0 to 1.5 eV": 0.83}, "shares_at_the_fermi_level_percent": {"Rh 4d": 77, "Ni 3d": 17, "the rest": 6}, "states_at_the_fermi_level_per_eV_per_atom_of_its_element": {"Ni 3d": 1.17, "Rh 4d": 0.88, "Zn 3d": 0.022}}, "ground_state": {"method": "r²SCAN", "program": "our DFT code", "energy_above_hull_meV_per_atom": 22, "magnetic_order": "ferromagnetic"}, "notes_on_the_results": {"notes": ["Within 1.5 eV of the Fermi level the density of states, per eV and atom and averaged over about 0.1 eV, is highest (1.76) at −1.00 eV. Within 1.5 eV of the Fermi level it is lowest (0.31) at the upper end of that range."]}, "run_times": {"this_property": ["Our DFT code, r²SCAN single point with density of states (8 atoms, 11×11×11 k-mesh, 20×20×20 k-mesh for the density of states, spin-polarised): 3.9 min on 16 vCPUs (AMD EPYC)."]}}